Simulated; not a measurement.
{"formula": "C3H6N4O", "space_group": "P2_1/c", "property": "relaxed structure and formation energy", "method": {"name": "r²SCAN+rVV10", "program": "dft", "known_error": "On molecular and organic crystals with hydrogen in our tests, none with a Hubbard U, it put 14 formation energies 0.1 eV per atom below their measured enthalpies, and made volumes 5% too small, on average. Its competing phases and elements may have used any of our builds. Put on one zero, their energies agreed within 0.13 meV per atom in nine of ten, but about one magnetic run in fifty ended in another state."}, "notes": ["The hull is built from a list of measured and predicted phases of these elements, in the same method. Most of those were relaxed by a learned potential and then loosely by DFT, which in a few left the potential's cell as it was.", "The formation energy leaves out zero-point energy, which matters with so much hydrogen.", "The cohesive energy is relative to free atoms, and not to free molecules.", "An organic compound can lie far above the hull and still keep, since its bonds change only over high barriers.", "The groups are judged by their atoms' distances, and leave out bonds to metals.", "A label such as C1 counts that element's sites, in the structure's order.", "The formation energy is relative to graphite, H₂ molecules, O₂ molecules and N₂ molecules.", "Our list of phases has no other structure of this formula, so none was compared.", "In a crystal of molecules, the gap in r²SCAN+rVV10 was typically 35 to 45% narrower than by G₀W₀ in our tests."], "structure": {"cell": {"a": 7.579, "b": 8.639, "c": 8.764, "beta": 121.33}, "sites": [["C", "4e", 0.0098, 0.0434, 0.2447], ["C", "4e", 0.2023, 0.5557, 0.8339], ["C", "4e", 0.3114, 0.0895, 0.8], ["H", "4e", 0.0101, 0.1207, 0.1466], ["H", "4e", 0.0029, 0.6107, 0.156], ["H", "4e", 0.1989, 0.6382, 0.737], ["H", "4e", 0.3309, 0.7034, 0.031], ["H", "4e", 0.3054, 0.0447, 0.6823], ["H", "4e", 0.3357, 0.0205, 0.3761], ["O", "4e", 0.2115, 0.6324, 0.9808], ["N", "4e", 0.1754, 0.0521, 0.8472], ["N", "4e", 0.23, 0.1235, 1.0018], ["N", "4e", 0.3955, 0.2012, 0.0464], ["N", "4e", 0.4504, 0.1824, 0.9234]], "relaxed_in": "r²SCAN+rVV10", "before_relaxation": {"source": "a measured one from the Crystallography Open Database", "space_group": "P2_1/c", "cell": {"a": 7.525, "b": 9.219, "c": 9.008, "beta": 121.37}, "sites": [["C", "4e", 0.0019, 0.0362, 0.245], ["C", "4e", 0.1997, 0.5508, 0.8387], ["C", "4e", 0.3179, 0.0995, 0.8062], ["H", "4e", 0.0068, 0.0943, 0.1598], ["H", "4e", 0.0206, 0.5904, 0.171], ["H", "4e", 0.2111, 0.621, 0.7583], ["H", "4e", 0.311, 0.6776, 0.019], ["H", "4e", 0.3192, 0.0695, 0.7062], ["H", "4e", 0.3212, 0.0163, 0.3802], ["O", "4e", 0.2045, 0.6235, 0.9789], ["N", "4e", 0.1806, 0.0581, 0.8471], ["N", "4e", 0.2294, 0.1233, 0.9974], ["N", "4e", 0.3935, 0.1996, 0.0438], ["N", "4e", 0.4531, 0.187, 0.9267]]}}, "values": {"formation_energy_eV_per_atom": -0.112, "energy_above_hull_meV_per_atom": 299, "cohesive_energy_eV_per_atom": 4.34, "band_gap_eV": 4.81, "gap_is_direct": false, "least_direct_gap_eV": 4.83, "density_g_per_cm3": 1.55, "volume_Å3_per_atom": 8.75, "magnetic_order": "none", "covalent_groups_of_non_metals_per_formula_unit": {"C3H6N4O": 1}, "dimensions_of_bonding": 0, "is_polar": false, "nearest_neighbours_Å": {"H–O": 0.99, "C–H": 1.08, "N–N": 1.29, "C–N": 1.32}, "neighbours": {"C1": "2 H at 1.09 Å (110° apart), 1 N at 1.46 Å and 1 C at 1.51 Å (N–C–C 111°)", "C2": "2 H at 1.10 Å (107° apart), 1 O at 1.42 Å and 1 C at 1.51 Å (O–C–C 108°)", "C3": "1 H at 1.08 Å and 2 N at 1.32 and 1.33 Å (N–C–N 108°)", "H1, H2, H3, H5 and H6": "1 C at 1.08 to 1.10 Å", "H4": "1 O at 0.99 Å, facing 1 N at 1.79 Å (O–H···N 166°)", "O": "1 H at 0.99 Å and 1 C at 1.42 Å", "N1": "2 C at 1.33 and 1.46 Å and 1 N at 1.34 Å", "N2 and N3": "2 N at 1.29 to 1.35 Å (107 to 110° apart)", "N4": "1 C at 1.32 Å and 1 N at 1.35 Å (C–N–N 106°)"}, "lowest_mixture_of_other_formulas": [{"formula": "C3H6N6", "space_group": "P2_1/c", "share_of_atoms": 0.536, "formation_energy_eV_per_atom": -0.23}, {"formula": "NH4CH2O2N", "space_group": "Ibam", "share_of_atoms": 0.393, "formation_energy_eV_per_atom": -0.731, "structure_is_from": "the Materials Project"}, {"formula": "C", "share_of_atoms": 0.071}], "energy_above_that_mixture_meV_per_atom": 299}, "measured": ["Measured at 292 K: a = 7.525 Å, b = 9.219 Å, c = 9.008 Å and β = 121.37° (Lyakhov et al., Acta Crystallographica E, 2007; COD 2212787). The relaxed volume is 8.1% smaller. In the measured cell, the relaxed fractional coordinates put every atom but H within 0.11 Å of its measured place, and every H within 0.30 Å. A measured place of H is often rough, above all where it was found with X-rays, which hardly see H and put it too near the atom that it is bonded to.", "Measured: volume 9.53 Å³/atom (292 K, diffraction)."], "notes_on_the_results": {"notes": ["DFT reaches this structure both by itself and after a learned potential has taken the relaxation's first steps. No distortion of lower symmetry was looked for, except any that an order of spins or orbitals brings, so the crystal may be unstable against one.", "Its volume ends 8% smaller and its cell's b ends 6% shorter than in the measured structure from which it began. The calculation leaves out thermal and zero-point expansion.", "The strongest bonds, judged by their lengths, form separate C₃H₆ON₄ groups, and the shortest contact between those is H–N at 1.79 Å. Between atoms other than H it is O–N at 2.76 Å.", "The relaxed crystal is itself among the listed phases, and the Materials Project or the COD lists a sample in its space group.", "No moments survive from a start with parallel spins.", "The band gap is indirect, from the zone-boundary point k = (0.5, 0, 0) to a point near k = (0.07, 0, −0.38). The least direct gap lies at a point near k = (0.07, 0, −0.31). Here k is in the reciprocal axes of the conventional cell."]}, "run_times": {"relaxation_and_ground_state": ["The learned potential PET-MAD, first guess at the structure, which DFT may not use (56 atoms): 28 s on 4 vCPUs (AMD EPYC).", "r²SCAN+rVV10 single point, 2 runs (56 atoms, 20 k-points, spin-polarised): 9 to 11 s each on 16 vCPUs (AMD EPYC).", "r²SCAN+rVV10 relaxation, 5 runs (56 atoms): from 8 s (3×3×3 k-mesh, 2 steps) to 34 s (20 k-points, 17 steps) on 16 vCPUs (AMD EPYC), summing to 93 s.", "r²SCAN+rVV10 single point with band energies, 3 runs (56 atoms, 3×3×3 k-mesh): from 7 s (bands at 26 k-points) to 19 s (bands at 72 k-points) on 16 vCPUs (AMD EPYC), summing to 36 s.", "Together these used 42 vCPU-minutes."]}}